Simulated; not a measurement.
{"formula": "Sr2Co2O5", "space_group": "Ima2", "property": "relaxed structure and ground state", "method": {"name": "r²SCAN+U (U = 2.3 eV on Co)", "program": "dft", "in_general": "The crystal is relaxed with density functional theory in a plane-wave PAW code, using r²SCAN+U, with spin. That is r²SCAN, a meta-GGA functional, with Dudarev's U of 1.4 eV on Ti, 1 eV on V, 1 eV on Cr, 1.7 eV on Mn, 2.5 eV on Fe, 2.3 eV on Co, 2.4 eV on Ni, 2.7 eV on Mo and 3 eV on W. DFT starts from a learned potential's guess (PET-MAD or PET-OMat) where that lies near the starting structure, and from the starting structure too where the guess goes far. A few collinear magnetic orders are tried wherever a moment survives, and the relaxation keeps the starting symmetry unless such an order, or an order of the orbitals, lowers it. All this is at 0 K, for perfectly ordered crystals, without zero-point energy, spin–orbit coupling or long-range dispersion forces. Each U acts on the metal's d orbitals, made orthogonal to its neighbours' orbitals. Shinagawa et al. fitted the values to oxides' enthalpies and cathodes' voltages (2026, arXiv:2611.35542), and we refitted V's and Fe's to measured enthalpies, since theirs act on other orbitals and are too strong on these. With a U the d electrons can settle in several states. So where a magnetic ion's electrons have a choice of orbitals, or a magnet has little or no gap, the DFT code searches for the lowest state within the cell. Where its orbitals have less symmetry than the crystal, the atoms are free to follow. Bonding puts some charge into orbitals that are formally empty, most often under 0.4 of an electron for each orbital and spin, but up to about 0.75 in those that point at the anions around trivalent or tetravalent Mn or Ni. So a d shell's printed occupations add up to more than its ion's count, by about 0.3 for a divalent ion in an oxide, 1 for a trivalent one, 2 for a tetravalent one, and 2 to 4.5 where it is formally empty.", "caveats": ["The reference energies of O₂, F₂, Cl₂ and each metal with a U, and most values of U, were fitted to measured formation enthalpies, which may have included this crystal's."]}, "caution": "Some of these results are doubtful; see the notes after them.", "values": {"volume_Å3_per_atom": 13.18, "density_g_per_cm3": 5.22, "formation_energy_eV_per_atom": -2.081, "band_gap_eV": 0.0, "magnetic_order": "ferrimagnetic", "net_spin_moment_μB_per_formula_unit": 2.01, "largest_atomic_spin_moment_μB": 2.77}, "structure": {"cell": {"a": 16.047, "b": 5.494, "c": 5.382}, "sites": [["Sr", "8c", 0.1094, 0.0097, 0], ["Co", "4a", 0, 0, 0.4982], ["Co", "4b", 0.25, 0.5621, 0.037], ["O", "4b", 0.25, 0.6253, 0.3844], ["O", "8c", 0.0048, 0.7486, 0.2496], ["O", "8c", 0.1439, 0.0343, 0.4886]], "relaxed_in": "r²SCAN+U (U = 2.3 eV on Co)", "starting_structure": "a measured one from the Crystallography Open Database", "before_relaxation": {"space_group": "Ima2", "cell": {"a": 15.778, "b": 5.574, "c": 5.47}, "sites": [["Sr", "8c", 0.1116, 0.0102, 0], ["Co", "4a", 0, 0, 0.496], ["Co", "4b", 0.25, 0.563, 0.02], ["O", "4b", 0.25, 0.6284, 0.372], ["O", "8c", 0.0055, 0.7456, 0.249], ["O", "8c", 0.1425, 0.0376, 0.504]]}}, "measured": ["Measured at an unlisted temperature: a = 15.778 Å, b = 5.574 Å and c = 5.470 Å (Solid State Sciences 10, 1924, 2008; COD 1528661). The relaxed volume is 1.4% smaller. In the measured cell, the relaxed fractional coordinates put every atom within 0.10 Å of its measured place."], "notes_on_the_results": {"notes": ["Relaxed Sr₂Co₂O₅: space group Ima2, 18 atoms in the primitive cell, 13.18 Å³ per atom, 5.22 g/cm³", "Neighbours: Sr has 9 O at 2.46 to 3.04 Å. Co1 has 6 O (4 at 1.92 and 2 at 2.32 Å) [CoO₆ octahedron, uneven bonds]. Co2 has 4 O (2 at 1.80 and 2 at 1.90 Å) [CoO₄, with angles of 101, 102, 105 and 142°]. O1 has 2 Co at 1.90 Å (126° apart) and 2 Sr at 2.46 Å. O2 has 2 Co at 1.92 Å (175° apart) and 4 Sr (2 at 2.58 and 2 at 2.63 Å). O3 has 2 Co at 1.80 and 2.32 Å (156° apart) and 4 Sr at 2.57 to 3.04 Å. The shortest Sr–Co distance is 3.21 Å, Co–Co 3.39 Å and Sr–Sr 3.51 Å.", "Formation energy: −2.081 eV per atom, from fcc Sr (space group Fm-3m, ferromagnetic in r²SCAN, unlike the real metal; the moments lower it by about 8 meV per atom), Co's fitted energy and O₂'s fitted energy.", "Magnetism: undecided, since the lowest states are too close to rank with confidence. One has a net moment of 1.6 μB per formula unit, and the results here are for another, which is ferrimagnetic, with a net moment of 2.01 μB per formula unit (μ₀M = 0.197 T). Spins are opposed in all of the Co2–Co2 pairs at 3.39 Å and in none of the Co1–Co1 pairs at 3.85 Å. The pairs that O bridges at over 140° are Co–O–Co at 3.85 Å (175°), all parallel; and Co–O–Co at 4.03 Å (156°), half opposed. The moments within atomic spheres, whose radii are about 0.4 of each atom's shortest bond and so grow with it, are Co1 2.08; Co2 2.62 and −2.77; O1 −0.05 and −0.08; O2 −0.05; O3 ±0.22 μB.", "This is the lowest state found from 11 collinear starts. On the structure relaxed from parallel spins, rougher runs with fewer k-points give the states these energies in meV per Co, by the share of pairs that are opposed: none of Co2–Co2 at 3.38 Å, none of Co1–Co1 at 3.84 Å and all of Co1–Co2 at 4.05 Å, −22; this order (all of Co2–Co2 at 3.38 Å, none of Co1–Co1 at 3.84 Å and half of Co1–Co2 at 4.05 Å), −18.5; none of Co2–Co2 at 3.38 Å, none of Co1–Co1 at 3.84 Å and half of Co1–Co2 at 4.05 Å, −11.8; parallel, 0; all of Co2–Co2 at 3.38 Å, all of Co1–Co1 at 3.84 Å and all of Co1–Co2 at 4.05 Å, +64. With each relaxed and with the full k-points, this state lies 24 meV per Co below parallel spins. The order that is lowest in the list has no final run to set against this one, so the pattern of the opposed spins is in doubt. The list leaves out further states, from +1.3 up.", "This order strains the crystal by up to 0.2% and shifts atoms by up to 0.04 Å, which is averaged out in the structure above. Before that averaging, Co1 has 6 O (4 at 1.92 to 1.93 and 2 at 2.30 to 2.34 Å).", "Occupations of the d shells' natural orbitals, out of 1 for each spin, with U = 2.3 eV on Co: Co1, majority 1.00 × 3, 0.97, 0.73 and minority 0.99 × 2, 0.25, 0.13, 0.11; Co2, majority 1.00, 0.99 × 3, 0.95 and minority 0.95, 0.40, 0.27, 0.24, 0.22.", "These electrons may settle in several states, and this is the lowest that a search found in this cell.", "Band gap (r²SCAN+U): none, as the valence and conduction bands overlap, by at least 0.27 eV. The density of states at the Fermi level, averaged over about 0.1 eV, is 0.29 per eV per atom. Its spin polarisation is 71%, in favour of the majority spin. It is on the verge of being a half-metal, and isn't counted as one: the minority spin has a gap of 1.59 eV, with the Fermi level within 0.05 eV of its lower edge."], "on_the_method": {"caveats": ["The order that is lowest in the list has no final run to set against this one, so the pattern of the opposed spins is in doubt."]}}, "run_times": {"this_calculation": ["r²SCAN+U single point, 10 runs (18 atoms): from 21 s (24 k-points, spin-polarised, light settings) to 67 s (36 k-points, spin-polarised) on 4 vCPUs, summing to 7.5 min.", "r²SCAN+U single point, 9 runs (spin-polarised): from 16 s (36 atoms, 36 k-points, light settings) to 1.7 min (18 atoms, 400 k-points) on 16 vCPUs, summing to 5.0 min.", "r²SCAN+U search for the lowest filling of the orbitals, 3 runs (18 atoms, 9 k-points, spin-polarised, light settings): 33 s to 3.3 min each on 4 vCPUs (Intel Xeon), summing to 6.5 min.", "r²SCAN+U relaxation, 3 runs (18 atoms, 147 k-points, spin-polarised): from 39 s (5 steps) to 4.1 min (9 steps) on 16 vCPUs (AMD EPYC), summing to 5.8 min.", "r²SCAN+U single point, 4 runs (spin-polarised, light settings): from 19 s (18 atoms, 72 k-points) to 30 s (36 atoms, 36 k-points) on 16 vCPUs (AMD EPYC), summing to 1.7 min.", "r²SCAN+U single point with band energies, 3 runs (18 atoms, 400 k-points, spin-polarised): from 46 s (bands at 5 k-points) to 5.6 min (bands at 272 k-points) on 16 vCPUs, summing to 8.3 min.", "Together these used 6.5 vCPU-hours."]}}